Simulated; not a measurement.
{"formula": "AgZnCrF6", "space_group": "P-31c", "property": "lattice thermal conductivity", "of": {"temperature_K": 600}, "method": {"name": "the phonons' Boltzmann equation with three-phonon, four-phonon and isotope scattering but none by spins, and wave-like tunnelling between branches, on forces from r²SCAN+U", "program": "The DFT code, phono3py 4.13 and FourPhonon 1.3, with our own scripts for the force constants", "known_error": "In our tests near 300 K, some in PBEsol, crystals that were too anharmonic for this method or had imaginary modes came out at 0.3 to 4 times the measured value."}, "notes": ["The crystal is taken as perfectly ordered, and any mixing of its elements on one kind of site, as in a solid solution, would usually lower the conductivity, and greatly if their masses differ widely.", "The forces are those of the ferromagnetic state that was calculated, at 0 K. Heat that the spins carry is left out, and so is their scattering of phonons. That scattering would lower the lattice's part, above all where the spins are disordered. In our test at 300 K, MnF₂, MnO and MnTe, and NiO and Fe₂O₃ with a U, came out at 0.7 to 1.4 times their measured conductivities, but Cr₂O₃ at 3.4 times.", "Wavevectors q are in the reciprocal axes of the conventional cell.", "The remaining notes are on the crystal's structure and ground state.", "In our tests on five chlorides and bromides, the gap in r²SCAN with a U was up to 1.5 eV too narrow. We have tested no fluoride, whose gap may be several eV too narrow.", "r²SCAN+U can choose the wrong magnetic order, or give one to a crystal that really has none."], "caution": "Some of these results are doubtful; see the notes after them.", "structure": {"cell": {"a": 5.269, "c": 10.246}, "sites": [["Ag", "2b", 0, 0, 0], ["Zn", "2c", "1/3", "2/3", 0.25], ["Cr", "2d", "2/3", "1/3", 0.25], ["F", "12i", 0.0166, 0.3766, 0.647]], "relaxed_in": "r²SCAN+U (U = 1 eV on Cr)", "starting_structure": "a calculated one from the Alexandria database"}, "values": {"conductivity_W_per_m_K": null}, "ground_state": {"method": "r²SCAN+U", "program": "dft", "energy_above_hull_meV_per_atom": 23, "magnetic_order": "ferromagnetic", "kind_of_order_is_decided_in_this_method": false}, "notes_on_the_results": {"notes": ["The conductivity isn't settled, since at 600 K the calculated widths of its phonons are on average 9.6% of their frequencies, and we trust this perturbation theory only up to 8%. The fitted force constants give no imaginary phonon.", "The solution itself came to 1.04 W/(m K), as a mean over directions. That and the figures below may be far off, and count as no values. In our tests, crystals that were too anharmonic mostly came out at 0.4 to 0.9 times their measured conductivities, but CuI at 4 times. The force constants were fitted to the forces in 78 randomly displaced supercells, with Born charges found by perturbation theory with PBEsol+U, on the crystal as relaxed in that, with a U of 2.8 eV on Cr.", "By direction, the solution came to 1.25 W/(m K) in the plane of a and b, and 0.62 along c.", "The heat capacity is 2.89 MJ/(m³ K). In displacements as large as classical thermal motion's, the cubic forces are 29% of the harmonic ones. The strongest bonds set that figure, which says little of a loosely held atom. Over all the modes, most of which carry little heat, the phonons' widths are on average 9.6% of their frequencies. Four-phonon collisions make 28% of the scattering of those that carry the heat.", "Half of the heat is carried by phonons below 48 cm⁻¹, and nine tenths below 214, in a spectrum that reaches 580 and whose widest gap runs from 457 to 495. Half is carried by free paths of over 2.6 nm, in modes that hold 1.9% of the heat capacity. Half is carried by phonons that are faster than 1.7 km/s, and half by those that live longer than 1.4 ps. These medians follow whichever modes still carry the heat, so more scattering can raise them. Those figures are of the mean over directions. In the worst one, half of the heat is carried by modes that hold 0.75% of the heat capacity, and the carriers' velocities have a median component that way of 1.2 km/s, and their lifetimes a median of 1.8 ps. In the best, those are 1.3%, 1.4 km/s and 1.4 ps.", "By frequency, in steps of 100 cm⁻¹ from zero, the shares of the heat are 76, 12, 5, 1, 2 and 5%. By branch, counted from the lowest at each wavevector, the first 6 carry 14, 19, 16, 14, 7 and 4%, and the other 48 together 28%.", "These are the 8 modes with the largest shares of the heat on this mesh of 405 wavevectors, each with its number of equivalent wavevectors, its frequency, speed and lifetime, and their joint share: branch 3 at q = (1/9, 0, 0), ×6, 39 cm⁻¹, 4.6 km/s, 3.6 ps, 6.3%; branch 2 at q = (1/9, 0, 1/5), ×12, 21 cm⁻¹, 2.3 km/s, 6.9 ps, 4.8%; branch 4 at q = (1/9, 0, 1/5), ×12, 44 cm⁻¹, 3.9 km/s, 2.1 ps, 4.3%; branch 2 at q = (1/9, 0, 0), ×6, 19 cm⁻¹, 2.4 km/s, 6.3 ps, 2.9%; branch 1 at q = (1/9, 0, 1/5), ×12, 18 cm⁻¹, 1.8 km/s, 6.6 ps, 2.8%; branch 5 at q = (1/9, 0, 2/5), ×12, 54 cm⁻¹, 3.4 km/s, 1.8 ps, 2.2%; branch 3 at q = (0, 0, 1/5), ×2, 21 cm⁻¹, 3.1 km/s, 8.9 ps, 2.0%; branch 2 at q = (2/9, −1/9, 1/5), ×6, 29 cm⁻¹, 1.9 km/s, 8.9 ps, 1.8%. The modes nearest Γ also stand for the longer waves that the mesh misses, so their shares, and those of the lowest frequencies, depend on the mesh. The four-phonon rates are sampled at random, so the lifetime and share of a mode that is scattered mostly that way can be far off.", "It would be 25% higher without four-phonon scattering, the same with one isotope of each element, and the same by relaxation times. Tunnelling between modes gives 44% of it, or 0.46 W/(m K), which is left out of the shares of the heat above. Our own correction for the longest sound waves, which phono3py's mesh samples poorly, gives 6% of the conductivity. In grains of 100 nm, whose walls scatter every phonon, it is 1.00 W/(m K), or 96% as much. That includes 0.46 W/(m K) of tunnelling, which was calculated again with the walls' scattering added to the modes' widths. Of the heat in those grains, tunnelling aside, half is carried below 52 cm⁻¹ and nine tenths below 238, and the lowest three branches carry 46%. With tunnelling, the conductivity within such a grain is 1.21 W/(m K) along a, 1.21 along b and 0.60 along c. Tunnelling isn't calculated again for the mean values without four-phonon scattering and with one isotope of each element, but is held at 0.46 W/(m K).", "By the fitted force constants, the lowest optical mode at Γ is 50 cm⁻¹, moving the atoms mostly perpendicular to c, with 50% of its kinetic energy on F, 28% on Zn and 22% on Cr; and the lowest mode of the waves that double the cell, at A, is 30 cm⁻¹, moving the atoms mostly perpendicular to c, with 36% of its kinetic energy on F, 27% on Ag, 21% on Zn and 16% on Cr. Under 40 cm⁻¹ the fit can be off by tens of cm⁻¹, and can hide a weak instability. A mode can be low because its atoms are heavy, so these shares needn't show which atom is held most loosely.", "At 600 K its phonons are strongly damped. Heat then also shifts their frequencies, which is left out, and can change the value by a third or more.", "A separate calculation of its harmonic spectrum, by frozen waves, found no imaginary mode at its own wavevectors.", "The remaining notes are on the crystal's structure and ground state.", "The magnetic order is undecided, since the lowest states are too close to rank with confidence.", "The gap depends on the order: in r²SCAN+U and on the same k-points, another state, with opposed spins and no net moment, has a gap that is 0.10 eV wider."]}, "run_times": {"this_property": ["Drawing of randomly displaced supercells: 2 s on 4 vCPUs (AMD EPYC).", "r²SCAN+U single point, 82 runs (spin-polarised): from 14 s (54 atoms, 6 k-points) to 78 s (90 atoms, 2×2×2 k-mesh) on 16 vCPUs, summing to 47 min.", "PBEsol+U single point, 2 runs (18 atoms, spin-polarised): 11 s (48 k-points) and 22 s (196 k-points) on 4 vCPUs (AMD EPYC).", "PBEsol+U relaxation (18 atoms, 48 k-points, spin-polarised, 5 steps): 17 s on 4 vCPUs (AMD EPYC).", "PBEsol+U single point with band energies (18 atoms, 196 k-points, bands at 36 k-points, spin-polarised): 9 s on 16 vCPUs (AMD EPYC).", "PBEsol+U single point with band energies (18 atoms, 196 k-points, bands at 3 k-points, spin-polarised): 21 s on 4 vCPUs (AMD EPYC).", "PBEsol+U DFPT permittivity and Born charges with their ground state (18 atoms, 75 k-points, further k-points of its own for the field's response, spin-polarised): 52 s on 16 vCPUs (Intel Xeon).", "phono3py and FourPhonon, phonon Boltzmann transport with three-phonon scattering and randomly sampled four-phonon processes, after a fit of force constants to given forces (18 atoms, 405 three-phonon q-points): 3.0 min on 16 vCPUs (Intel Xeon).", "Together these used 14 vCPU-hours."]}}